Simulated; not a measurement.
{"title": "Mg (adatom) + Ga (top layer) → Mg (top layer) + Ga (adatom), on GaN(11-20), with its path", "sort": "an adatom's exchange into the top layer", "process": "epitaxy on GaN from the vapour, or its doping, pretreatment or contamination", "equation": "Mg (adatom) + Ga (top layer) → Mg (top layer) + Ga (adatom)", "surface": "GaN(11-20): the unreconstructed a-plane. It is clean. Before the step it holds one adatom, in the lowest place that was found outside the top layer. The displaced atom ends wherever the lowest path that was found leaves it, which needn't be its own lowest place.", "series": [{"series": "an adatom's exchange into the top layer, as the face changes (dopant: Mg; its sublattice: cation sites; crystal: GaN; cover: none)", "what_changes": "the face", "here": "(11-20)"}, {"series": "an adatom's exchange into the top layer, as the dopant changes (its sublattice: cation sites; crystal: GaN; face: (11-20); cover: none)", "what_changes": "the dopant", "here": "Mg"}, {"series": "an adatom's exchange into the top layer, as the crystal changes (dopant: Mg; its sublattice: cation sites; face: (11-20); cover: none)", "what_changes": "the crystal", "here": "GaN"}], "method": {"slab": "The slab has 5 atomic layers, and was built at the bulk's r²SCAN+rVV10 lattice constants. Its lowest layer is held, as is the underside's ending of H. The top's reconstruction and cover were chosen, and weren't tested against others. For this record DFT relaxed all but the 32 held atoms of the slab's 97 (Ga₄₀MgN₄₀H₁₆), in a periodic cell of 11.01 by 10.35 Å at 90° (1.14 nm²) that is 22.5 Å high.", "dft": "Plane-wave PAW DFT in our DFT code, with a cutoff of 510 eV (around which the plane waves fade out), a 2×2 mesh of k-points shifted from Γ by 0.5 and 0.5 of a step, Gaussian smearing of 0.02 eV and a dipole correction. Structures were converged on r²SCAN+rVV10's own forces, to 0.03 eV/Å unless a doubt says otherwise, by our optimiser, in which a learned potential only chooses the next point. Each energy is then a single point with a search for lower electronic states, magnetic ones included. The values in HSE06-D3(BJ), rev-vdW-DF2, RPBE and ωB97M-V are such single points on r²SCAN+rVV10's structures, and not those methods' own minima or saddles. RPBE has no dispersion term, so can put a state that dispersion binds, as it does a large adsorbed molecule, far too high.", "search": "Paths were searched with the potential PET-MAD (PET-MAD-S 1.6, learned from r²SCAN without spin), with D3(BJ) added. It relaxed 32 chains of images to 8 given ends, and found 31 paths, repeats included. 3 of the lowest paths were then tried in DFT. The record gives one that runs downhill from the gas if there is one, and otherwise the lowest, preferring those without side reactions. Each saddle has a negative curvature in DFT, and was followed down on both sides. A lower path, or another reaction altogether, may exist.", "zero_point_terms": "They are harmonic, from the vibrations of 6 atoms at and around the reacting bonds, with all the others held. Each is for r²SCAN+rVV10's own states, and needn't suit a method whose value is between others.", "warnings": "The optimiser's points go through the program's interface for dynamics, which can warn of a trajectory's energy whenever the search jumps to an unrelated structure. A real change of electronic state at a given structure shows against its single point, and is then listed as a doubt."}, "known_errors": ["This sort of step hasn't been checked against measurements. Where 17 of our saddles' energies from the gas were set against experiments, mostly for small molecules on silicon and metals, r²SCAN+rVV10 was off by 0.38 eV on average (70% of their mean size), and too low in 16. On the same structures the error was 0.30 eV (55%) in rev-vdW-DF2, 0.28 eV (51%) in RPBE.", "In 94 random steps of this kind, a second search with two to four times the tries found a path more than 0.1 eV lower, or one with no barrier, in 6, where barriers averaged 1.0 eV. Six slower ones hadn't ended, and neither search can find a mechanism that wasn't among its routes.", "On our structures, mostly of non-metals, VASP's single points repeated 133 of r²SCAN+rVV10's barriers to 0.008 eV on average (1% of their mean size), and 159 reaction energies to 0.012 eV (1%). A finer k-mesh moved such values by under 0.01 eV on average (under 1%), and by 0.17 eV at most.", "Energies are electronic ones, extrapolated to no smearing, with no zero-point, thermal or entropy terms and no spin–orbit coupling. They hold for this slab and coverage, and the slab's size wasn't varied for this case."], "reacting_bonds": {"site_and_mechanism": "the Mg adatom takes a top Ga atom's place, and pushes it out onto the surface"}, "outcome": "Two saddles were found on the path.", "values": [{"quantity": "barrier", "definition": "The energy of saddle 2 less that of the surface before the step. It's the path's largest rise from a minimum to a later saddle.", "eV": {"r²SCAN+rVV10": 0.64, "HSE06-D3(BJ)": 0.71, "rev-vdW-DF2": 0.66, "RPBE": 0.56, "ωB97M-V": 0.67}, "agreement": "The slab's 4 methods with dispersion span 0.07 eV, or 11% of r²SCAN+rVV10's value.", "zero_point_term_to_add_eV": {"r²SCAN+rVV10": -0.02}}, {"quantity": "reverse barrier", "definition": "The energy of saddle 2 less that of the path's end. It's the largest such rise on the way back from the path's end.", "eV": {"r²SCAN+rVV10": 1.42, "HSE06-D3(BJ)": 1.45, "rev-vdW-DF2": 1.45, "RPBE": 1.43, "ωB97M-V": 1.5}, "agreement": "The slab's 4 methods with dispersion span 0.08 eV, or 6% of r²SCAN+rVV10's value.", "zero_point_term_to_add_eV": {"r²SCAN+rVV10": -0.03}}, {"quantity": "reaction energy", "definition": "The energy of the path's end less that of the surface before the step. It's negative where the step releases energy. The product is the minimum in which this path ends, and may not be the lowest.", "eV": {"r²SCAN+rVV10": -0.78, "HSE06-D3(BJ)": -0.74, "rev-vdW-DF2": -0.8, "RPBE": -0.86, "ωB97M-V": -0.83}, "agreement": "The slab's 4 methods with dispersion agree on the sign, and span 0.09 eV, or 12% of r²SCAN+rVV10's value. RPBE, without dispersion, has the same sign as r²SCAN+rVV10.", "zero_point_term_to_add_eV": {"r²SCAN+rVV10": 0.01}}], "rate_constants": {"about": "log₁₀ of rates in s⁻¹ over one saddle at one site, by harmonic transition-state theory. Each takes its method's energies, and r²SCAN+rVV10's quantum vibrations of the atoms that the zero-point terms cover, with those under 50 cm⁻¹ raised to that. The spread is that of the methods with dispersion. It isn't the whole error, since tunnelling, other paths, anharmonic motion and the other atoms' entropy are left out. None is given where a barrier is too low for the theory, or from a molecule that the method binds by under 3kT. They haven't been checked against measurements, and aren't rates of growth or etching.", "tables": [{"of": "From the surface before the step over saddle 2.", "rates": [{"celsius": 700, "log10_per_second": {"r²SCAN+rVV10": 9.5, "HSE06-D3(BJ)": 9.2, "rev-vdW-DF2": 9.5, "RPBE": 9.9, "ωB97M-V": 9.4}, "spread_in_decades": 0.3}, {"celsius": 900, "log10_per_second": {"r²SCAN+rVV10": 10.1, "HSE06-D3(BJ)": 9.8, "rev-vdW-DF2": 10.0, "RPBE": 10.4, "ωB97M-V": 10.0}, "spread_in_decades": 0.3}, {"celsius": 1100, "log10_per_second": {"r²SCAN+rVV10": 10.5, "HSE06-D3(BJ)": 10.2, "rev-vdW-DF2": 10.4, "RPBE": 10.8, "ωB97M-V": 10.4}, "spread_in_decades": 0.3}]}, {"of": "Backwards from the path's end over saddle 2.", "rates": [{"celsius": 700, "log10_per_second": {"r²SCAN+rVV10": 5.3, "HSE06-D3(BJ)": 5.2, "rev-vdW-DF2": 5.2, "RPBE": 5.3, "ωB97M-V": 4.9}, "spread_in_decades": 0.4}, {"celsius": 900, "log10_per_second": {"r²SCAN+rVV10": 6.6, "HSE06-D3(BJ)": 6.5, "rev-vdW-DF2": 6.4, "RPBE": 6.6, "ωB97M-V": 6.3}, "spread_in_decades": 0.3}, {"celsius": 1100, "log10_per_second": {"r²SCAN+rVV10": 7.5, "HSE06-D3(BJ)": 7.4, "rev-vdW-DF2": 7.4, "RPBE": 7.5, "ωB97M-V": 7.2}, "spread_in_decades": 0.3}]}]}, "states": {"about": "All of these are r²SCAN+rVV10's, unless a key names another method. An atom's number is its place in the cell, and a bonded neighbour is any atom within about 1.3 times the sum of the covalent radii, which at a saddle can be a mere contact. Energies count from the surface before the step, with any arriving gas far away. An imaginary wavenumber is from DFT's curvature along a direction that the optimiser's model gave, so its size is a lower limit. A slab's gap and edges are those of the whole thin slab at its k-points, surface states and underside included, so they aren't the material's own. Those points omit Γ, so they can overstate even the slab's gap, and serve only to compare states. The dipole is the whole cell's, and is positive where its positive end is on top.", "in_order": [{"state": "the surface before the step", "is": "a minimum", "energy_eV": 0.0, "bonded_neighbours_Å": {"Ga14": "N16 1.89, N11 1.91, N28 2.09, Mg97 2.61", "Mg97": "N12 2.05, Ga14 2.61, Ga30 3.14, Ga10 3.16"}, "bader_charges_e": {"Ga14": 0.85, "Mg97": 1.1}, "gap_eV": {"r²SCAN+rVV10": 1.65, "HSE06-D3(BJ)": 2.19}, "band_edges_from_the_vacuum_eV": {"r²SCAN+rVV10": {"highest_filled": -4.54, "lowest_empty": -2.89}, "HSE06-D3(BJ)": {"highest_filled": -4.73, "lowest_empty": -2.54}}, "dipole_e_Å": 0.34}, {"state": "the path's start", "is": "a minimum", "energy_eV": 0.0}, {"state": "saddle 1", "is": "a saddle", "energy_eV": 0.2, "imaginary_wavenumber_per_cm": 72, "bonded_neighbours_Å": {"Ga14": "N16 1.88, N11 1.93, N28 2.33, Mg97 2.46", "Mg97": "N12 2.17, N8 2.64, Ga14 2.46"}, "bader_charges_e": {"Ga14": 0.64, "Mg97": 1.4}, "gap_eV": {"r²SCAN+rVV10": 1.36, "HSE06-D3(BJ)": 1.9}, "dipole_e_Å": 0.26, "other_bonds_since_the_reactants": "N8–Mg97 formed"}, {"state": "intermediate 1", "is": "a minimum", "energy_eV": 0.15, "other_bonds_since_the_reactants": "N8–Mg97 and N28–Mg97 formed, and Ga14–N28 parted"}, {"state": "saddle 2", "is": "a saddle", "energy_eV": 0.64, "imaginary_wavenumber_per_cm": 101, "bonded_neighbours_Å": {"Ga14": "N11 1.88, N16 2.03", "Mg97": "N12 2.08, N28 2.16, N16 2.63"}, "bader_charges_e": {"Ga14": 0.47, "Mg97": 1.62}, "gap_eV": {"r²SCAN+rVV10": 1.85, "HSE06-D3(BJ)": 2.46}, "dipole_e_Å": 0.13, "other_bonds_since_the_reactants": "N16–Mg97 and N28–Mg97 formed, and Ga14–N28 parted"}, {"state": "the path's end", "is": "a minimum", "energy_eV": -0.78, "bonded_neighbours_Å": {"Ga14": "N11 1.89, Ga13 2.67, Ga29 2.99, Ga9 3.10", "Mg97": "N16 1.96, N28 2.03, N11 2.09"}, "bader_charges_e": {"Ga14": 0.65, "Mg97": 1.7}, "gap_eV": {"r²SCAN+rVV10": 2.04, "HSE06-D3(BJ)": 2.82}, "dipole_e_Å": 0.37, "other_bonds_since_the_reactants": "N11–Mg97, Ga13–Ga14, N16–Mg97 and N28–Mg97 formed, and Ga10–Mg97, N12–Mg97, Ga14–N16, Ga14–N28 and Ga14–Mg97 parted"}]}, "structures": {"about": "Positions in Å of the reacting groups and the atoms that hold them, with the vacuum along +z. The slab is periodic in its plane, so two bonded atoms may be printed a cell apart. The minima and saddles are r²SCAN+rVV10's.", "the path's start": "N8 10.06 4.52 13.64; Ga9 11.72 5.35 13.47; Ga10 6.22 5.26 13.39; N11 11.91 7.15 13.67; N12 6.44 7.10 13.71; Ga13 4.75 7.90 13.44; Ga14 10.14 7.86 13.80; N16 10.10 9.75 13.64; N28 9.18 7.15 12.08; Ga29 12.81 7.79 12.14; Ga30 7.39 7.78 12.05; Mg97 7.94 7.28 15.10", "saddle 1": "N8 9.94 4.61 13.69; Ga9 11.65 5.41 13.48; Ga10 6.15 5.21 13.33; N11 11.96 7.19 13.70; N12 6.52 7.01 13.70; Ga13 4.83 7.87 13.46; Ga14 10.23 7.97 14.00; N16 10.13 9.81 13.68; N28 9.19 7.14 12.08; Ga29 12.84 7.81 12.15; Ga30 7.41 7.77 12.05; Mg97 8.38 6.49 14.68", "saddle 2": "N8 10.09 4.60 13.62; Ga9 11.76 5.40 13.49; Ga10 6.26 5.31 13.40; N11 12.25 7.14 13.80; N12 6.53 7.16 13.63; Ga13 4.80 7.92 13.43; Ga14 10.82 7.96 14.69; N16 10.14 9.61 13.73; N28 9.07 7.14 12.08; Ga29 12.87 7.81 12.15; Ga30 7.31 7.79 11.85; Mg97 8.51 7.59 14.12", "the path's end": "N8 10.06 4.57 13.65; Ga9 11.75 5.24 13.40; Ga10 6.23 5.33 13.44; N11 12.08 7.05 13.77; N12 6.46 7.13 13.66; Ga13 4.78 7.91 13.54; Ga14 13.59 7.23 14.90; N16 10.06 9.77 13.73; N28 9.18 7.13 12.06; Ga29 12.85 7.80 12.06; Ga30 7.38 7.78 12.10; Mg97 10.14 7.82 13.71"}, "run_times": ["relaxations with the learned potential PET-MAD and D3(BJ), 5 runs (97 atoms): 34 to 125 s each on 8 vCPUs (AMD EPYC).", "r²SCAN+rVV10 relaxation in our DFT code, with the learned potential PET-MAD choosing the steps, 5 runs (97 atoms): 69 to 244 s each on 16 vCPUs (AMD EPYC).", "r²SCAN+rVV10 single point in our DFT code, with a search for lower electronic states, 10 runs (97 atoms): 88 to 370 s each on 16 vCPUs (AMD EPYC, Intel Xeon).", "search for the step's paths with the learned potential PET-MAD and D3(BJ) (97 atoms): 5,758 s on 16 vCPUs (AMD EPYC).", "r²SCAN+rVV10 search for saddles and their ends in our DFT code, with the learned potential PET-MAD choosing the steps (97 atoms): 1,876 s on 16 vCPUs (AMD EPYC).", "rev-vdW-DF2 single point in our DFT code, with a search for lower electronic states (97 atoms): 71 s on 16 vCPUs (AMD EPYC).", "RPBE single point in our DFT code, with a search for lower electronic states (97 atoms): 118 s on 16 vCPUs (AMD EPYC).", "HSE06-D3(BJ) single point in our DFT code, with a search for lower electronic states (97 atoms): 26 s on one H200.", "ωB97M-V single point in our DFT code, with a search for lower electronic states (97 atoms): 41 s on one H200.", "rev-vdW-DF2 single points on 3 structures in our DFT code, with a search for lower electronic states (97 atoms): 261 s on 16 vCPUs (AMD EPYC).", "RPBE single points on 3 structures in our DFT code, with a search for lower electronic states (97 atoms): 227 s on 16 vCPUs (Intel Xeon).", "HSE06-D3(BJ) single points on 3 structures in our DFT code, with a search for lower electronic states (97 atoms): 51 s on one H200.", "ωB97M-V single points on 3 structures in our DFT code, with a search for lower electronic states (97 atoms): 132 s on one H200.", "r²SCAN+rVV10 force constants by finite differences in our DFT code, 4 runs (97 atoms): 439 to 486 s each on 16 vCPUs (AMD EPYC)."]}